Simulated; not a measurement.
{"reaction": "[WO₂(C₂H₄NO₂)(OH)₂]⁻ + C₂H₅NO₂ ⇌ [WO₃(C₂H₄NO₂)(C₂H₅NO₂)]⁻ + H₂O", "what": "Exchange of hydroxide, oxide or water for C₂H₅NO₂, to give W(VI) with 2 × glycinate, at a net charge of −1", "ligand": {"name": "glycinate", "as_a_neutral_molecule": "C₂H₅NO₂", "SMILES_without_its_movable_protons,_and_with_its_donors_numbered": "[NH2:1]CC([O-:2])=[O:3]"}, "about": "An equilibrium in water at 25 °C and infinite dilution, of the sort that decides what wet etches, cleans and polishes dissolve and keep in solution. A complex here has one central atom, and is given in its lowest form found, with whatever number of bound waters that has. Ions and ligands are crossed to fill series, so many of these species would really precipitate, polymerise or react further, or form too slowly to be seen, and none of that is considered.", "series": ["Exchange of hydroxide, oxide or water for C₂H₅NO₂, to give M(VI) with 2 × glycinate, at a net charge of −1", "Exchange of hydroxide, oxide or water for L, with a charge of 0, to give W(VI) with 2 × L, at a net charge of −1", "Exchange of hydroxide, oxide or water for C₂H₅NO₂, to give W(VI) with n × glycinate, at a net charge of −1", "Exchange of hydroxide, oxide or water for C₂H₅NO₂, to give W(VI) with 2 × glycinate, at a net charge of q"], "method": {"solvent": "There are two models of the water, both inside a continuum. The fuller one gives each solute 12 explicit outer waters, beyond any that are bound to its centre. The other has no outer waters. The continuum has no hydrogen bonds, and hydrates small or highly charged ions too weakly, so without outer waters a reaction that neutralises charge is often too favourable by many powers of ten.", "structures": "The learned potential OrbMol-v2, with a cheap continuum and corrections from DFT, searched the number of bound waters, the donors, the protons' places, the shape and the conformation. The lowest forms were then relaxed in B3LYP-D4 by PySCF, in C-PCM water with SMD's radii, with def2-SVP on H to F, def2-TZVP on heavier atoms (less the main groups' f functions), and diffuse functions on N, chalcogens and halogens. They were ranked by their free energy in ωB97M-V, the main method, less 8 kJ/mol for each bound water, which is our estimate of its gain from outer waters. The lowest was given outer waters, as were any close second and any likely form with one or two more bound waters, which may last only among outer ones. The lowest of those was then taken, by that method and the potential's vibrations, or by DFT's own where those were in doubt. It's used in every method. The model with no outer waters uses the form from which that cluster was begun, which needn't be its own lowest. Except under its clusters, a species is described below as it is with no outer waters.", "outer_waters": "The learned potential searched about 250 arrangements of the outer waters on that form, and B3LYP-D4 relaxed the whole of the likeliest cluster in which the solute keeps its protons and ligands. Its vibrations are from one-sided differences of DFT's forces, less the potential's estimate of their anharmonic error. A solute X has the chemical potential of X(H₂O)₁₂, less that of (H₂O)₁₂ at a twelfth of the liquid's concentration. One minimum so stands for the liquid's many arrangements. Bound waters may come off as it relaxes, which leaves more than 12 outer ones, and those further ones are subtracted at water's own chemical potential. The solute's conformation isn't searched again among the waters, so it may keep an inner hydrogen bond that they would really open. A free ligand, or an ion with only water's ligands, usually has the mean of two or three independent searches. Any CCSD(T) value with outer waters is ωB97M-V's, plus what CCSD(T) changes in the reaction without them, in which each proton is for this counted as H₃O⁺ less H₂O. There is none if a species has another form among the waters.", "free_energies": "All methods share the terms for nuclear motion: a rigid rotor with B3LYP-D4's unscaled harmonic vibrations, from differences of its forces, with Grimme's free-rotor entropy for modes under about 100 cm⁻¹. Small imaginary wavenumbers, which waters' nearly free turns often give, count as real. The terms include the spin's multiplicity and the symmetry number, which for a complex and its clusters is that of its donors on the nearest ideal polyhedron, halved if it's chiral and its ligand isn't. A linear complex has the whole molecule's, if that is larger. Other forms, conformers and orbital degeneracy aren't counted. Solutes are at 1 mol/L, and water is the pure liquid.", "stand_ins": "So it searched again, with a closed-shell element standing in for the centre, for the forms and outer waters of [WO₂(C₂H₄NO₂)(OH)₂]⁻, and for the forms and outer waters of [WO₃(C₂H₄NO₂)(C₂H₅NO₂)]⁻. DFT relaxed both results with the real element, and the second was taken if it was clearly lower or a new form.", "energies": "Final energies are single points by PySCF, in the def2-TZVPD basis with density fitting, in SMD's continuum of water at 25 °C, with SMD18's radii for Br and I and at least 2 Å for each metal. Elements past Kr have def2's scalar-relativistic core potentials, and there is no other relativity, no spin–orbit coupling and no counterpoise correction. The second continuum is C-PCM, with 1.2 times the van der Waals radii (1.32 Å for H, and at least 2.4 Å for metals) and no surface tensions. The values in a vacuum are on the same structures. There most ions with two or more negative charges don't bind their last electrons, which only the basis holds in. CCSD(T) is a composite estimate of its basis limit in a vacuum, with ωB97M-V's solvation energy added: Hartree–Fock in quadruple zeta, MP2's correlation extrapolated from triple and quadruple zeta (both by PySCF), and Psi4's DLPNO-CCSD(T) less its local MP2 in triple zeta, with its normal cut-offs, but for a tight one on pairs and looser ones on triples. The bases are jun-cc-pV(n+d)Z for H, B to F and Al to Cl, cc-pwCVnZ for the d block, and aug-cc-pwCVnZ less its highest diffuse shell for the heavier p block, with core potentials from Cu on. The d block's outer cores and the heavier p block's d shells are correlated, and other cores are frozen. On 14 small reactions of ours, the local approximation was 0.014 eV (0.6% of their mean size) from canonical CCSD(T) on average, and at most 0.04 eV (3%), and bound every complex a little too weakly. The local approximation can err more for a metal's oxo ions than for other species. On seven such reactions it was within 0.04 eV of canonical CCSD(T) for four, and off by 1.0, 2.2 and 2.3 powers of ten for the rest, the last being for HMnO₄'s pKa with no outer waters, which it puts at −2.0 against the canonical −4.3 (about 50% off).", "water": "With outer waters, a water molecule's chemical potential is the step from (H₂O)₁₂ to (H₂O)₁₃, by the means of about 16 searches of each. Without them, it's that of one molecule in the continuum, at 55.34 mol/L.", "properties": "Charges, spins and Wiberg's bond orders are of ωB97M-V's orbitals in SMD, in intrinsic atomic orbitals that are built on the free atoms' Hartree–Fock orbitals. The frontier levels are that calculation's too, where the lowest empty one is often a diffuse state, and the dipole is about the centre of mass.", "tests": "Of 464 species that were searched again with twice the starts, 13 came out over 14 kJ/mol lower with outer waters, which is 2.5 powers of ten in a constant, and 13 as much higher. The largest fall was 25 kJ/mol. Of 925 searches of outer waters on ions that had several, 1 ended over 25 kJ/mol above their middle one, or the lower of two. Such a stray is left out, but wouldn't be noticed in a complex with a ligand, which nearly always has only one. In 189 reactions with no outer waters, ωB97M-V/def2-QZVPPD was 2.9 kJ/mol from the main method on average (4.2% of their free energies' mean size). In 189 reactions with no outer waters, ωB97M-V by Psi4 was 0.9 kJ/mol from the main method on average (1.3% of their free energies' mean size).", "runs": "The runs below include those on rival forms, whose warnings needn't apply to the forms that are used."}, "results": [{"model": "with 12 outer waters", "equation": "[WO₂(C₂H₄NO₂)(OH)₂]⁻ + C₂H₅NO₂ ⇌ [WO₃(C₂H₄NO₂)(C₂H₅NO₂)]⁻ + H₂O", "known_error": "We found too few measured constants of this sort to check it. As a rough guide, this is the check of our binding constants. Against 553 binding constants that were measured, or follow from measured constants, ωB97M-V's values with 12 outer waters were 2.5 powers of ten off on average (50% of their mean size), with a mean error of +1.8.", "scatter": "Independent searches of one solute's outer waters scatter by about 6 kJ/mol, which here is a standard deviation of about 1.5 in the value.", "log₁₀ K of exchange": {"ωB97M-V": -0.1, "PBE0-D3(BJ)": -0.2, "r²SCAN-D4": -0.4, "CCSD(T)": 0.9}, "agreement": "The 4 methods differ in sign, and span 1.3. They share the structures and the model of the water, whose errors aren't in that spread."}, {"model": "with no outer waters", "equation": "[WO₂(C₂H₄NO₂)(OH)₂]⁻ + C₂H₅NO₂ ⇌ [WO₃(C₂H₄NO₂)(C₂H₅NO₂)]⁻ + H₂O", "known_error": "We found too few measured constants of this sort to check it. As a rough guide, this is the check of our binding constants. Against 553 binding constants that were measured, or follow from measured constants, ωB97M-V's values with no outer waters were 9.3 powers of ten off on average (185% of their mean size), with a mean error of +9.3.", "log₁₀ K of exchange": {"ωB97M-V": -1.2, "PBE0-D3(BJ)": -0.5, "r²SCAN-D4": -0.6, "LC-ωPBE-D3(BJ)": -1.1, "CCSD(T)": -0.2}, "agreement": "The 5 methods agree in sign, and span 1.0, or 83% of ωB97M-V's value. They share the structures and the model of the water, whose errors aren't in that spread.", "in_another_continuum": {"ωB97M-V in C-PCM": -0.9}}], "free_energy's_parts_kJ_per_mol": {"ωB97M-V energy in a vacuum": -35.5, "ωB97M-V SMD solvation": 22.0, "B3LYP-D4 nuclear motion, with spin and symmetry": 20.1, "total with no outer waters": 6.6, "ωB97M-V change to the model with outer waters": -6.0, "total with 12 outer waters": 0.6}, "species": [{"species": "[WO₂(C₂H₄NO₂)(OH)₂]⁻", "spin": "singlet", "coordination_number": 6, "shape": "distorted octahedral", "opposite_each_other": ["O and amine N of C₂H₄NO₂", "O and carboxyl O of C₂H₄NO₂", "OH and OH"], "bonds_to_the_centre": [{"donor": "carboxyl O of C₂H₄NO₂", "B3LYP-D4_lengths_Å": [2.187], "ωB97M-V_bond_orders": [0.33]}, {"donor": "amine N of C₂H₄NO₂", "B3LYP-D4_lengths_Å": [2.388], "ωB97M-V_bond_orders": [0.26]}, {"donor": "O", "B3LYP-D4_lengths_Å": [1.746, 1.755], "ωB97M-V_bond_orders": [1.62, 1.56]}, {"donor": "OH", "B3LYP-D4_lengths_Å": [1.963, 1.965], "ωB97M-V_bond_orders": [0.72, 0.71]}], "ωB97M-V_charges_e": {"W": 2.04, "C₂H₄NO₂": -0.56, "OH, on average": -0.47, "O, on average": -0.77}, "most_positive_proton": {"on": "O", "ωB97M-V_charge_e": 0.401, "B3LYP-D4_bond_length_Å": 0.969}, "ωB97M-V_levels_eV": {"highest filled": -10.035, "lowest empty": 0.864}, "ωB97M-V_dipole_D": 8.59, "ωB97M-V_SMD_solvation_energy_kJ_per_mol": -307.8, "CCSD_T1_diagnostic": 0.0208, "B3LYP-D4_zero_point_energy_kJ_per_mol": 269.5, "symmetry_number": 1, "searched": {"relaxations by the learned potential": 880, "constitutions ranked by DFT": 116, "forms that DFT began to relax": 34}, "other_forms": [{"form": "[WO₃(C₂H₄NO₂)]⁻", "spin": "singlet", "shape": "trigonal bipyramidal", "donors": {"amine N of C₂H₄NO₂": 1, "carboxyl O of C₂H₄NO₂": 1, "O": 3}, "free_energy_above_it_with_no_outer_waters_kJ_per_mol": {"ωB97M-V": 19.0, "PBE0-D3(BJ)": 10.9, "r²SCAN-D4": 17.5, "LC-ωPBE-D3(BJ)": 18.8}}], "its_clusters_with_outer_waters": [{"hydrogen_bonds_given_to_the_outer_waters": 3, "hydrogen_bonds_taken_from_them": 7, "ωB97M-V_charge_on_them_e": -0.21, "B3LYP-D4_bonds_to_the_centre_Å": {"carboxyl O of C₂H₄NO₂": [2.164], "amine N of C₂H₄NO₂": [2.361], "O": [1.76, 1.766], "OH": [1.945, 1.947]}, "ωB97M-V_chemical_potential_less_that_with_no_outer_waters_kJ_per_mol": -11.9}]}, {"species": "C₂H₅NO₂", "spin": "singlet", "the_ligands'_movable_protons_are_on": {"amine N": 1}, "most_positive_proton": {"on": "N", "ωB97M-V_charge_e": 0.39, "B3LYP-D4_bond_length_Å": 1.029}, "ωB97M-V_most_negative_donor's_charge_e": -0.76, "ωB97M-V_levels_eV": {"highest filled": -9.966, "lowest empty": 1.012}, "ωB97M-V_dipole_D": 15.44, "ωB97M-V_SMD_solvation_energy_kJ_per_mol": -195.6, "CCSD_T1_diagnostic": 0.016, "B3LYP-D4_zero_point_energy_kJ_per_mol": 213.5, "symmetry_number": 1, "searched": {"relaxations by the learned potential": 264, "constitutions ranked by DFT": 4, "forms that DFT began to relax": 11}, "its_clusters_with_outer_waters": [{"hydrogen_bonds_given_to_the_outer_waters": 3, "hydrogen_bonds_taken_from_them": 3, "ωB97M-V_charge_on_them_e": -0.06, "ωB97M-V_chemical_potential_less_that_with_no_outer_waters_kJ_per_mol": -8.4}, {"hydrogen_bonds_given_to_the_outer_waters": 2, "hydrogen_bonds_taken_from_them": 3, "ωB97M-V_charge_on_them_e": -0.11, "ωB97M-V_chemical_potential_less_that_with_no_outer_waters_kJ_per_mol": -5.4}, {"hydrogen_bonds_given_to_the_outer_waters": 3, "hydrogen_bonds_taken_from_them": 5, "ωB97M-V_charge_on_them_e": -0.12, "ωB97M-V_chemical_potential_less_that_with_no_outer_waters_kJ_per_mol": -6.4}]}, {"species": "[WO₃(C₂H₄NO₂)(C₂H₅NO₂)]⁻", "spin": "singlet", "coordination_number": 6, "shape": "distorted octahedral", "opposite_each_other": ["O and amine N of C₂H₄NO₂", "O and carboxyl O of C₂H₄NO₂", "O and carboxyl O of C₂H₅NO₂"], "bonds_to_the_centre": [{"donor": "carboxyl O of C₂H₄NO₂", "B3LYP-D4_lengths_Å": [2.152], "ωB97M-V_bond_orders": [0.37]}, {"donor": "carboxyl O of C₂H₅NO₂", "B3LYP-D4_lengths_Å": [2.299], "ωB97M-V_bond_orders": [0.23]}, {"donor": "amine N of C₂H₄NO₂", "B3LYP-D4_lengths_Å": [2.337], "ωB97M-V_bond_orders": [0.29]}, {"donor": "O", "B3LYP-D4_lengths_Å": [1.76, 1.77, 1.794], "ωB97M-V_bond_orders": [1.53, 1.47, 1.32]}], "ωB97M-V_charges_e": {"W": 1.97, "C₂H₅NO₂": 0.07, "C₂H₄NO₂": -0.5, "O, on average": -0.84}, "the_ligands'_movable_protons_are_on": {"amine N": 1}, "most_positive_proton": {"on": "N", "ωB97M-V_charge_e": 0.378, "B3LYP-D4_bond_length_Å": 1.027}, "ωB97M-V_levels_eV": {"highest filled": -9.907, "lowest empty": 0.878}, "ωB97M-V_dipole_D": 22.22, "ωB97M-V_SMD_solvation_energy_kJ_per_mol": -450.6, "CCSD_T1_diagnostic": 0.0202, "B3LYP-D4_zero_point_energy_kJ_per_mol": 424.7, "symmetry_number": 0.5, "searched": {"relaxations by the learned potential": 1056, "constitutions ranked by DFT": 119, "forms that DFT began to relax": 29}, "other_forms": [{"form": "[WO₂(C₂H₄NO₂)(C₂H₅NO₂)(OH)₂]⁻", "spin": "singlet", "shape": "octahedral", "donors": {"amine N of C₂H₄NO₂": 1, "carboxyl O of C₂H₅NO₂": 1, "OH": 2, "O": 2}, "the_ligands'_movable_protons_are_on": {"amine N": 1}, "free_energy_above_it_with_no_outer_waters_kJ_per_mol": {"ωB97M-V": 16.1, "PBE0-D3(BJ)": 20.0, "r²SCAN-D4": 15.1, "LC-ωPBE-D3(BJ)": 20.2}}, {"form": "[WO₂(C₂H₄NO₂)₂(OH)]⁻", "spin": "singlet", "shape": "octahedral", "donors": {"amine N of C₂H₄NO₂": 2, "carboxyl O of C₂H₄NO₂": 1, "O": 2, "OH": 1}, "free_energy_above_it_with_no_outer_waters_kJ_per_mol": {"ωB97M-V": 15.1, "PBE0-D3(BJ)": 11.6, "r²SCAN-D4": 17.7, "LC-ωPBE-D3(BJ)": 12.0}}], "B3LYP-D4_harmonic_wavenumbers_cm⁻¹": "16 39 49 76 105 131 136 146 174 199 220 259 261 268 289 320 334 378 392 431 503 524 575 590 594 686 720 770 824 898 914 919 933 940 1045 1082 1083 1115 1129 1162 1317 1326 1342 1354 1379 1407 1425 1444 1525 1580 1596 1609 1636 1659 2674 3082 3095 3140 3168 3453 3492 3513 3562", "B3LYP-D4_atoms_Å": "W 0.000 0.000 0.000; N -2.518 -2.213 -1.649; C -3.269 -2.012 -0.386; C -2.372 -2.108 0.850; O -1.124 -1.881 0.694; O -2.914 -2.389 1.930; H -2.132 -3.163 -1.709; H -1.704 -1.522 -1.727; H -4.081 -2.747 -0.326; H -3.709 -1.004 -0.411; N 1.510 -1.782 -0.079; C 1.892 -2.306 1.241; C 1.506 -1.331 2.344; O 0.752 -0.347 1.986; O 1.894 -1.512 3.504; H 2.333 -1.443 -0.582; H 1.103 -2.519 -0.658; H 1.360 -3.248 1.438; H 2.970 -2.513 1.306; O 1.270 1.179 -0.306; O -1.358 0.938 0.637; O -0.490 -0.471 -1.660; H -3.131 -2.082 -2.462", "forms_compared_with_outer_waters": {"about": "Each is from its own search, and as DFT left it. Their free energies are by ωB97M-V and the learned potential's vibrations, and are unsure by about 10 kJ/mol. ", "forms": [{"form": "[WO₃(C₂H₄NO₂)(C₂H₅NO₂)]⁻", "spin": "singlet", "shape": "octahedral", "donors": {"carboxyl O of C₂H₅NO₂": 1, "amine N of C₂H₄NO₂": 1, "carboxyl O of C₂H₄NO₂": 1, "O": 3}, "the_ligands'_movable_protons_are_on": {"amine N": 1}, "free_energy_kJ_per_mol": 0}, {"form": "[WO₂(C₂H₄NO₂)(C₂H₅NO₂)(OH)₂]⁻", "spin": "singlet", "shape": "octahedral", "donors": {"amine N of C₂H₄NO₂": 1, "carboxyl O of C₂H₅NO₂": 1, "OH": 2, "O": 2}, "the_ligands'_movable_protons_are_on": {"amine N": 1}, "free_energy_kJ_per_mol": 13}]}, "its_clusters_with_outer_waters": [{"hydrogen_bonds_given_to_the_outer_waters": 3, "hydrogen_bonds_taken_from_them": 9, "ωB97M-V_charge_on_them_e": -0.36, "B3LYP-D4_bonds_to_the_centre_Å": {"carboxyl O of C₂H₄NO₂": [2.117], "carboxyl O of C₂H₅NO₂": [2.279], "amine N of C₂H₄NO₂": [2.305], "O": [1.764, 1.779, 1.798]}, "ωB97M-V_chemical_potential_less_that_with_no_outer_waters_kJ_per_mol": -33.6}], "the_first_cluster's_B3LYP-D4_atoms_Å": "W 0.000 0.000 0.000; N -2.637 -2.200 -1.497; C -3.247 -2.102 -0.156; C -2.238 -2.175 0.983; O -1.019 -1.897 0.744; O -2.689 -2.476 2.107; H -2.260 -3.151 -1.682; H -1.826 -1.546 -1.601; H -3.997 -2.894 -0.043; H -3.758 -1.132 -0.077; N 1.705 -1.547 0.110; C 2.507 -1.428 1.337; C 1.691 -0.750 2.424; O 0.634 -0.132 2.016; O 2.040 -0.774 3.609; H 2.294 -1.404 -0.714; H 1.338 -2.511 0.041; H 2.866 -2.402 1.694; H 3.385 -0.789 1.153; O 1.164 1.278 -0.352; O -1.483 0.849 0.492; O -0.346 -0.619 -1.652; H -3.341 -1.931 -2.211; O -4.643 -0.704 -2.840; H -4.596 -0.518 -3.790; H -4.206 0.071 -2.406; O -2.393 0.374 3.118; H -2.675 -0.551 3.006; H -2.061 0.617 2.224; O 0.904 -4.389 2.940; H 0.861 -5.268 3.344; H 0.225 -3.849 3.426; O -0.390 -0.328 5.008; H -1.010 0.029 4.333; H 0.486 -0.343 4.566; O -0.948 -4.479 -1.785; H -0.325 -3.931 -2.328; H -1.084 -5.297 -2.286; O 0.730 -2.693 -3.009; H 0.568 -2.540 -3.952; H 0.361 -1.894 -2.552; O -1.105 1.266 -3.448; H -0.765 0.513 -2.903; H -1.130 0.951 -4.363; O 2.688 0.423 -2.609; H 2.199 0.786 -1.841; H 2.178 -0.364 -2.852; O 0.295 3.320 -2.112; H -0.197 2.714 -2.704; H 0.653 2.712 -1.434; O -1.014 -2.956 4.209; H -1.611 -2.749 3.449; H -0.761 -2.075 4.568; O -3.260 1.373 -1.658; H -2.734 1.152 -0.858; H -2.581 1.445 -2.364; O 1.099 -4.403 0.186; H 0.877 -4.440 1.144; H 0.271 -4.539 -0.317"}], "run_times": ["a search by a learned potential (OrbMol-v2, with a cheap continuum), with single points by B3LYP-D4 in C-PCM water in PySCF, 5 runs (3 to 22 atoms): 18 to 569 s each on 8 vCPUs (AMD EPYC, Intel Xeon).", "relaxation of the likeliest forms by B3LYP-D4 in C-PCM water, in PySCF, 5 runs (16 to 19 atoms): 209 to 522 s each on 8 vCPUs (AMD EPYC).", "a search by a learned potential (OrbMol-v2, with a cheap continuum), with single points and forces by B3LYP-D4 in C-PCM water in PySCF (22 atoms): 566 s on 8 vCPUs (AMD EPYC).", "a search by a learned potential (OrbMol-v2, with a cheap continuum and a closed-shell stand-in for the centre), with single points by B3LYP-D4 in C-PCM water in PySCF (22 atoms): 495 s on 8 vCPUs (AMD EPYC).", "a search by a learned potential (OrbMol-v2, with a cheap continuum and a closed-shell stand-in for the centre), with single points and forces by B3LYP-D4 in C-PCM water in PySCF (22 atoms): 849 s on 8 vCPUs (Intel Xeon).", "relaxation of the likeliest forms by B3LYP-D4 in C-PCM water, in PySCF, 3 runs (3 to 10 atoms): 17 to 198 s each on 4 vCPUs (AMD EPYC).", "vibrations by B3LYP-D4 in C-PCM water, in PySCF, 2 runs (3 to 10 atoms): 5 to 87 s each on 4 vCPUs (AMD EPYC).", "def2-TZVPD single points in PySCF, in four functionals in SMD water, and in ωB97M-V also in C-PCM and a vacuum, 11 runs (3 to 19 atoms): 11 to 729 s each on 4 vCPUs (AMD EPYC, Intel Xeon).", "vibrations by B3LYP-D4 in C-PCM water, in PySCF, 5 runs (13 to 26 atoms): 265 to 1,178 s each on 16 vCPUs (AMD EPYC, Intel Xeon).", "a search for forms with more bound waters by a learned potential (OrbMol-v2, with a cheap continuum), with single points by B3LYP-D4 in C-PCM water in PySCF, 2 runs (19 to 29 atoms): 67 to 103 s each on 8 vCPUs (AMD EPYC).", "a search of outer waters by a learned potential (OrbMol-v2, with a cheap continuum), 6 runs (46 to 62 atoms): 730 to 1,736 s each on 32 vCPUs (AMD EPYC).", "relaxation with outer waters by B3LYP-D4 in C-PCM water, in PySCF, 5 runs (46 to 52 atoms): 357 to 1,745 s each on 16 vCPUs (AMD EPYC).", "a search of outer waters by a learned potential (OrbMol-v2, with a cheap continuum), with a closed-shell stand-in for the centre, 3 runs (52 to 62 atoms): 906 to 1,875 s each on 32 vCPUs (AMD EPYC, Intel Xeon).", "vibrations with outer waters by B3LYP-D4 in C-PCM water, in PySCF, 8 runs (46 to 59 atoms): 1,447 to 3,129 s each on 32 vCPUs (AMD EPYC, Intel Xeon).", "def2-TZVPD single points in PySCF, in three functionals in SMD water, 3 runs (52 to 62 atoms): 765 to 1,513 s each on 32 vCPUs (AMD EPYC, Intel Xeon).", "def2-TZVPD single points in PySCF, in three functionals in SMD water, 3 runs (46 atoms): 569 to 579 s each on 16 vCPUs (AMD EPYC).", "a search by a learned potential (OrbMol-v2, with a cheap continuum), with single points by B3LYP-D4 in C-PCM water in PySCF (29 atoms): 614 s on 16 vCPUs (AMD EPYC).", "relaxation of the likeliest forms by B3LYP-D4 in C-PCM water, in PySCF, 4 runs (26 atoms): 302 to 1,268 s each on 16 vCPUs (AMD EPYC, Intel Xeon).", "a search by a learned potential (OrbMol-v2, with a cheap continuum), with single points and forces by B3LYP-D4 in C-PCM water in PySCF, 2 runs (29 atoms): 1,135 to 1,339 s each on 16 vCPUs (AMD EPYC).", "a search by a learned potential (OrbMol-v2, with a cheap continuum and a closed-shell stand-in for the centre), with single points and forces by B3LYP-D4 in C-PCM water in PySCF (29 atoms): 1,205 s on 16 vCPUs (AMD EPYC).", "def2-TZVPD single points in PySCF, in four functionals in SMD water, and in ωB97M-V also in C-PCM and a vacuum, 6 runs (23 to 26 atoms): 538 to 835 s each on 8 vCPUs (AMD EPYC).", "relaxation with outer waters by B3LYP-D4 in C-PCM water, in PySCF, 4 runs (59 to 62 atoms): 1,252 to 1,336 s each on 32 vCPUs (AMD EPYC)."]}